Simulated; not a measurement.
{"formula": "C9H15N3O6S", "space_group": "P-1", "property": "relaxed structure and formation energy", "method": {"name": "r²SCAN+rVV10", "program": "dft", "known_error": "On molecular and organic crystals with hydrogen in our tests, none with a Hubbard U, it put 14 formation energies 0.1 eV per atom below their measured enthalpies, and made volumes 5% too small, on average. Its competing phases and elements may have used any of our builds. Put on one zero, their energies agreed within 0.13 meV per atom in nine of ten, but about one magnetic run in fifty ended in another state."}, "notes": ["The hull is built from a list of measured and predicted phases of these elements, in the same method. Most of those were relaxed by a learned potential and then loosely by DFT, which in a few left the potential's cell as it was.", "The formation energy leaves out zero-point energy, which matters with so much hydrogen, and in our tests those of compounds rich in N–H bonds lay 0.06 to 0.19 eV per atom below their measured enthalpies.", "The cohesive energy is relative to free atoms, and not to free molecules.", "An organic compound can lie far above the hull and still keep, since its bonds change only over high barriers.", "The groups are judged by their atoms' distances, and leave out bonds to metals.", "A label such as C1 counts that element's sites, in the structure's order.", "The formation energy is relative to graphite, H₂ molecules, O₂ molecules, N₂ molecules and orthorhombic S₈.", "Our list of phases has no other structure of this formula, so none was compared.", "In a crystal of molecules, the gap in r²SCAN+rVV10 was typically 35 to 45% narrower than by G₀W₀ in our tests."], "values": {"formation_energy_eV_per_atom": -0.531, "energy_above_hull_meV_per_atom": 113, "cohesive_energy_eV_per_atom": 4.62, "band_gap_eV": 2.51, "gap_is_direct": false, "least_direct_gap_eV": 2.52, "density_g_per_cm3": 1.66, "volume_Å3_per_atom": 8.64, "magnetic_order": "none", "covalent_groups_of_non_metals_per_formula_unit": {"C9H5NO5S": 1, "NH4": 2, "H2O": 1}, "dimensions_of_bonding": 0, "is_polar": false, "nearest_neighbours_Å": {"H–O": 0.98, "H–N": 1.03, "C–H": 1.08, "C–O": 1.24, "C–N": 1.36, "C–C": 1.37, "C–S": 1.73}, "neighbours": {"C1": "1 N at 1.36 Å, 1 C at 1.37 Å (N–C–C 121°) and 1 S at 1.73 Å", "C2 and C5": "1 H at 1.08 Å and 2 C at 1.37 to 1.41 Å (C–C–C 118 to 121°)", "C3": "1 O at 1.26 Å, 1 N at 1.38 Å and 1 C at 1.41 Å", "C4 and C9": "2 O at 1.24 to 1.27 Å (126 to 128° apart) and 1 C at 1.51 to 1.54 Å", "C6": "3 C (1 at 1.38, 1 at 1.40 and 1 at 1.51 Å)", "C7": "1 H at 1.09 Å, 1 N at 1.46 Å and 2 C at 1.53 and 1.54 Å", "C8": "2 H at 1.09 Å (110° apart), 1 C at 1.53 Å and 1 S at 1.82 Å (C–C–S 106°)", "H1, H6, H7, H12 and H13": "1 C at 1.08 to 1.09 Å", "H2, H4, H8, H9, H11 and H14": "1 N at 1.03 to 1.04 Å, facing 1 O at 1.77 to 1.92 Å (N–H···O 164 to 176°)", "H3 and H10": "1 O at 0.98 Å, facing 1 O at 1.69 to 1.71 Å (O–H···O 162 to 166°)", "H5": "1 N at 1.05 Å, facing 1 O at 1.70 Å (N–H···O 178°)", "H15": "1 N at 1.03 Å, facing 1 O at 2.00 Å (N–H···O 146°)", "O1, O2, O4, O5 and O6": "1 C at 1.24 to 1.27 Å", "O3": "2 H at 0.98 Å (108° apart)", "N1": "3 C (1 at 1.36, 1 at 1.38 and 1 at 1.46 Å)", "N2 and N3": "4 H at 1.03 to 1.05 Å", "S": "2 C at 1.73 and 1.82 Å (91° apart)"}, "lowest_mixture_of_other_formulas": [{"formula": "(NH4)2CO3·H2O", "space_group": "Pnma", "share_of_atoms": 0.5, "formation_energy_eV_per_atom": -0.855, "structure_is_from": "OQMD"}, {"formula": "C", "share_of_atoms": 0.235}, {"formula": "(NH4)2SO4", "space_group": "Pna2_1", "share_of_atoms": 0.165, "formation_energy_eV_per_atom": -0.92, "structure_is_from": "the Materials Project"}, {"formula": "(NH4)2S5", "space_group": "P2_1/c", "share_of_atoms": 0.055, "formation_energy_eV_per_atom": -0.3, "structure_is_from": "the Materials Project"}, {"formula": "H2O", "space_group": "R-3", "share_of_atoms": 0.044, "formation_energy_eV_per_atom": -1.067, "structure_is_from": "the Materials Project"}], "energy_above_that_mixture_meV_per_atom": 113}, "structure": {"cell": {"a": 5.542, "b": 10.569, "c": 11.091, "alpha": 67.17, "beta": 79.54, "gamma": 82.86}, "sites": [["C", "2i", 0.0162, 0.3368, 0.4233], ["C", "2i", 0.0444, 0.5546, 0.1844], ["C", "2i", 0.1233, 0.5466, 0.7894], ["C", "2i", 0.1702, 0.8586, 0.7112], ["C", "2i", 0.1787, 0.4352, 0.3983], ["C", "2i", 0.1892, 0.5464, 0.2763], ["C", "2i", 0.285, 0.7674, 0.6329], ["C", "2i", 0.2991, 0.8455, 0.4836], ["C", "2i", 0.36, 0.6601, 0.2443], ["H", "2i", 0.0566, 0.6387, 0.0893], ["H", "2i", 0.004, 0.162, 0.8423], ["H", "2i", 0.2094, 0.0537, 0.1637], ["H", "2i", 0.2226, 0.0492, 0.8049], ["H", "2i", 0.2328, 0.0951, 0.935], ["H", "2i", 0.2929, 0.4285, 0.4705], ["H", "2i", 0.3142, 0.9557, 0.4529], ["H", "2i", 0.2923, 0.2112, 0.7782], ["H", "2i", 0.2801, 0.2544, 0.1534], ["H", "2i", 0.3407, 0.9357, 0.1146], ["H", "2i", 0.3226, 0.3933, 0.0071], ["H", "2i", 0.4503, 0.8033, 0.4296], ["H", "2i", 0.4683, 0.729, 0.6581], ["H", "2i", 0.4667, 0.6534, 0.8898], ["H", "2i", 0.4954, 0.2464, 0.0293], ["O", "2i", 0.0615, 0.1343, 0.2639], ["O", "2i", 0.2571, 0.5487, 0.8691], ["O", "2i", 0.3123, 0.0355, 0.0892], ["O", "2i", 0.3308, 0.7658, 0.141], ["O", "2i", 0.3167, 0.9203, 0.7383], ["O", "2i", 0.5153, 0.6435, 0.3186], ["N", "2i", 0.1347, 0.6509, 0.6657], ["N", "2i", 0.1868, 0.1293, 0.8396], ["N", "2i", 0.4065, 0.3101, 0.0758], ["S", "2i", 0.0142, 0.8165, 0.4409]], "relaxed_in": "r²SCAN+rVV10", "before_relaxation": {"source": "a measured one from the Crystallography Open Database", "space_group": "P-1", "cell": {"a": 5.656, "b": 10.772, "c": 11.233, "alpha": 67.75, "beta": 80.44, "gamma": 83.97}, "sites": [["C", "2i", 0.022, 0.3383, 0.4161], ["C", "2i", 0.0323, 0.5558, 0.1875], ["C", "2i", 0.1306, 0.5456, 0.7881], ["C", "2i", 0.173, 0.8537, 0.7172], ["C", "2i", 0.177, 0.4362, 0.3929], ["C", "2i", 0.1795, 0.5476, 0.2754], ["C", "2i", 0.2779, 0.7663, 0.6382], ["C", "2i", 0.2853, 0.8426, 0.4917], ["C", "2i", 0.3464, 0.6608, 0.2458], ["H", "2i", 0.0392, 0.6319, 0.1073], ["H", "2i", 0.0568, 0.1638, 0.8295], ["H", "2i", 0.188, 0.0532, 0.1524], ["H", "2i", 0.2166, 0.066, 0.7988], ["H", "2i", 0.2411, 0.0991, 0.907], ["H", "2i", 0.281, 0.4294, 0.4548], ["H", "2i", 0.2967, 0.9368, 0.4721], ["H", "2i", 0.3005, 0.1931, 0.7788], ["H", "2i", 0.3067, 0.2675, 0.1325], ["H", "2i", 0.316, 0.9402, 0.1158], ["H", "2i", 0.3488, 0.3778, 0.013], ["H", "2i", 0.4149, 0.8058, 0.4464], ["H", "2i", 0.4373, 0.7394, 0.66], ["H", "2i", 0.4799, 0.6614, 0.8987], ["H", "2i", 0.4881, 0.2557, 0.033], ["O", "2i", 0.0478, 0.1492, 0.2454], ["O", "2i", 0.2687, 0.5456, 0.8656], ["O", "2i", 0.2939, 0.0355, 0.0847], ["O", "2i", 0.3151, 0.7646, 0.1464], ["O", "2i", 0.3167, 0.9239, 0.7315], ["O", "2i", 0.4981, 0.645, 0.3186], ["N", "2i", 0.1313, 0.6502, 0.6707], ["N", "2i", 0.2037, 0.1305, 0.8285], ["N", "2i", 0.4159, 0.3099, 0.0699], ["S", "2i", 0.0019, 0.814, 0.4531]]}}, "measured": ["Measured at 293 K: a = 5.656 Å, b = 10.772 Å, c = 11.233 Å, α = 67.75°, β = 80.44° and γ = 83.97° (ACS Omega, 2020; COD 4518166). The relaxed volume is 5.8% smaller. In the measured cell, the relaxed fractional coordinates put every atom but H within 0.23 Å of its measured place, and every H within 0.31 Å. A measured place of H is often rough, above all where it was found with X-rays, which hardly see H and put it too near the atom that it is bonded to."], "notes_on_the_results": {"notes": ["DFT reaches this structure both by itself and after a learned potential has taken the relaxation's first steps. No distortion of lower symmetry was looked for, except any that an order of spins or orbitals brings, so the crystal may be unstable against one.", "Its volume ends 6% smaller than in the measured structure from which it began. The calculation leaves out thermal and zero-point expansion.", "The strongest bonds, judged by their lengths, form separate C₉H₅O₅NS, NH₄ and H₂O groups, and the shortest contact between those is H–O at 1.69 Å. Between atoms other than H it is O–O at 2.65 Å.", "No moments survive from a start with parallel spins.", "The band gap is indirect, from the zone-boundary point k = (0, 0.5, 0.5) to the zone-boundary point k = (0.5, 0.5, 0.5). The least direct gap lies at the zone-boundary point k = (0.5, 0.5, 0.5). Here k is in the reciprocal axes of the conventional cell."]}, "run_times": {"relaxation_and_ground_state": ["The learned potential PET-MAD, first guess at the structure, which DFT may not use (68 atoms): 62 s on 4 vCPUs (AMD EPYC).", "r²SCAN+rVV10 single point, 2 runs (68 atoms, 16 k-points, spin-polarised): 12 to 28 s each on 16 vCPUs.", "r²SCAN+rVV10 relaxation, 4 runs (68 atoms): from 23 s (12 k-points, 7 steps) to 50 s (72 k-points, 2 steps) on 16 vCPUs (Intel Xeon), summing to 2.6 min.", "r²SCAN+rVV10 single point with band energies, 2 runs (68 atoms, 16 k-points): 17 s (bands at 14 k-points) and 47 s (bands at 81 k-points) on 16 vCPUs (Intel Xeon).", "Together these used 74 vCPU-minutes."]}}